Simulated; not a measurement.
{"material": "amorphous Sn₀.₆Hf₀.₄O₂ on 4H-SiC", "family": "amorphous insulators on GaN and silicon carbide", "design": {"channel": "4H-SiC", "host": "Sn", "guest": "Hf", "share": 0.4, "nitrogen": 0}, "what": "one cell of amorphous Sn₀.₆Hf₀.₄O₂", "formula": "Hf14Sn21O70", "method": "Quenched from the melt with the learned potential PET-MAD, which also gave the vibrations, and relaxed with its cell in r²SCAN (our DFT code). The gap with vibrations is from one snapshot, so its difference from the gap at rest is noisy. A gap is at Γ. It passes over one filled level for every 20 anions, and up to as many empty ones that are spread over fewer than ten atoms. The optical permittivity is from r²SCAN in VASP.", "check_against_measurements": {"summary": "Barriers for holes were compared with 18 photoemission values from three groups, mostly of simple oxides on GaN. A change of insulator within one group's values was 0.63 eV off, against 1.03 eV for predicting no change, but among the metal oxides alone it was hardly better than predicting no change. Barriers for electrons failed the same check (1.6 eV off, no better than no change), and oxynitrides, the interface's own dipole and the other properties are unchecked.", "properties": {"barrier for holes": {"bar": "missed, with an error in a change of 0.63 eV, where 0.5 was allowed and predicting no change gives 1.03", "least_change_taken_as_resolved": "0.65 eV"}}, "failed": {"barrier for electrons": "an error in a change of 1.63 eV, against a bar of 0.50 and 1.60 for predicting no change"}}, "known_limit": "Against 12 measured cases on GaN and SiC, ten of this method's conduction edges were within about 0.8 eV, as often high as low. MgO's was about 3 eV too low, and that of an oxide of Al and Ti 1.5 eV too high. So a change in the barrier for electrons between insulators was no better than predicting none.", "caveats": ["By our own rule, a cell is partly crystallised if its cations' strongest Bragg peak is over half a perfect crystal's. Glassy ones have 0.15 to 0.4 of it, and some lie between.", "The hybrid's gaps of these glasses can miss those of real films by about 2 eV either way. Silica's is 9.9 eV against a measured 8.9 (Afanas'ev and Stesmans, 2000), and MgO's barriers on GaN are 2.3 eV for holes and 0.1 for electrons, against a measured 1.2 and 2.8 (Supardan and colleagues, 2019)."], "quench_ps": 13.8, "partly_crystallised": false, "density_g_cm3": 7.045, "optical_permittivity_zz": 3.895, "gap_ev": {"r2scan": 2.403, "hse06": 3.454, "dielectric_dependent_pbe0": 4.261, "dielectric_dependent_pbe0_with_vibrations": 4.108}, "cations": {"Hf": {"anions_around": 6.571, "median_bond_angstrom": 2.12}, "Sn": {"anions_around": 5.571, "median_bond_angstrom": 2.042}}, "largest_force_left_ev_angstrom": 0.114, "structure_from_learned_potential": {"lattice_angstrom": [[11.372, 0.0, 0.0], [0.0, 11.372, 0.0], [0.0, 0.0, 11.372]], "sites_fractional": [["O", 0.4233, 0.6644, 0.1614], ["O", 0.0938, 0.5882, 0.8386], ["O", 0.5265, 0.2286, 0.6585], ["O", 0.8063, 0.6771, 0.4555], ["O", 0.8415, 0.9362, 0.3594], ["O", 0.2639, 0.6498, 0.6519], ["O", 0.864, 0.092, 0.1255], ["Sn", 0.3241, 0.7699, 0.06], ["Sn", 0.5963, 0.7192, 0.155], ["O", 0.189, 0.7494, 0.1778], ["Sn", 0.6229, 0.703, 0.5002], ["O", 0.6963, 0.8546, 0.5591], ["O", 0.1643, 0.349, 0.9559], ["Sn", 0.8662, 0.5717, 0.5788], ["Sn", 0.1504, 0.5187, 0.654], ["O", 0.4241, 0.1578, 0.1489], ["Hf", 0.9518, 0.6933, 0.8641], ["O", 0.2809, 0.3539, 0.2223], ["O", 0.42, 0.0112, 0.6615], ["O", 0.0174, 0.222, 0.5219], ["Hf", 0.9183, 0.2896, 0.6568], ["Hf", 0.4562, 0.1176, 0.5316], ["Sn", 0.3876, 0.4885, 0.166], ["O", 0.0702, 0.0256, 0.3884], ["O", 0.8179, 0.6896, 0.726], ["O", 0.2472, 0.8977, 0.973], ["Sn", 0.0445, 0.6282, 0.1743], ["O", 0.2181, 0.5357, 0.0957], ["O", 0.8518, 0.86, 0.8749], ["O", 0.2536, 0.9781, 0.2113], ["Hf", 0.7664, 0.0385, 0.4985], ["O", 0.0026, 0.2676, 0.2534], ["O", 0.7737, 0.3388, 0.1031], ["O", 0.1805, 0.4447, 0.4968], ["Sn", 0.6662, 0.1948, 0.7628], ["O", 0.1964, 0.8103, 0.4589], ["Hf", 0.7397, 0.8601, 0.7259], ["O", 0.2577, 0.2031, 0.6379], ["O", 0.1934, 0.0933, 0.8747], ["Hf", 0.6955, 0.5341, 0.7795], ["O", 0.1376, 0.9835, 0.6465], ["O", 0.6036, 0.202, 0.9478], ["O", 0.0063, 0.7519, 0.3044], ["Sn", 0.8078, 0.5058, 0.0835], ["Sn", 0.048, 0.3596, 0.4033], ["Hf", 0.874, 0.914, 0.0482], ["Hf", 0.3405, 0.3867, 0.4227], ["O", 0.0675, 0.3785, 0.7145], ["O", 0.8394, 0.4485, 0.7125], ["O", 0.6334, 0.7392, 0.327], ["Sn", 0.3173, 0.0019, 0.7947], ["O", 0.4361, 0.4973, 0.3293], ["Sn", 0.7672, 0.19, 0.019], ["Sn", 0.4208, 0.7046, 0.7393], ["O", 0.0034, 0.0036, 0.9531], ["O", 0.6001, 0.0536, 0.4716], ["O", 0.7735, 0.188, 0.6205], ["O", 0.8636, 0.6077, 0.2153], ["O", 0.5035, 0.8395, 0.0563], ["O", 0.3101, 0.0508, 0.4356], ["O", 0.1984, 0.2455, 0.3903], ["O", 0.3666, 0.2564, 0.8367], ["Sn", 0.2316, 0.5145, 0.9223], ["Hf", 0.8291, 0.7684, 0.3088], ["O", 0.9763, 0.7435, 0.0324], ["O", 0.8053, 0.5795, 0.92], ["O", 0.6782, 0.5639, 0.5985], ["O", 0.4729, 0.7298, 0.5744], ["O", 0.0214, 0.9543, 0.1745], ["O", 0.7555, 0.8098, 0.1432], ["Hf", 0.1825, 0.2598, 0.7912], ["Sn", 0.1639, 0.798, 0.6263], ["O", 0.2997, 0.8348, 0.7503], ["O", 0.5785, 0.8, 0.8141], ["O", 0.0488, 0.8168, 0.7639], ["O", 0.82, 0.2104, 0.8528], ["O", 0.5105, 0.5563, 0.7753], ["O", 0.7156, 0.0037, 0.0092], ["Sn", 0.3055, 0.1483, 0.2746], ["O", 0.992, 0.4856, 0.0673], ["O", 0.3399, 0.6604, 0.9162], ["Sn", 0.1516, 0.0201, 0.055], ["O", 0.865, 0.9736, 0.6587], ["Sn", 0.1617, 0.1133, 0.5184], ["O", 0.4267, 0.2375, 0.3939], ["O", 0.0855, 0.4816, 0.2764], ["O", 0.6377, 0.5611, 0.1029], ["O", 0.1743, 0.1773, 0.126], ["O", 0.9169, 0.4182, 0.5059], ["Sn", 0.9406, 0.0962, 0.2847], ["Hf", 0.9988, 0.9946, 0.7736], ["Sn", 0.1392, 0.8746, 0.3085], ["Hf", 0.4396, 0.2282, 0.9955], ["O", 0.8232, 0.1595, 0.3912], ["Hf", 0.1188, 0.3567, 0.1359], ["O", 0.0302, 0.6373, 0.6009], ["O", 0.2778, 0.4426, 0.7664], ["O", 0.6532, 0.0153, 0.7778], ["O", 0.024, 0.1688, 0.746], ["O", 0.4186, 0.4252, 0.5699], ["Hf", 0.453, 0.3824, 0.7289], ["O", 0.4182, 0.407, 0.0156], ["Sn", 0.5746, 0.9443, 0.927], ["O", 0.628, 0.3732, 0.7939], ["O", 0.4332, 0.043, 0.9225]]}, "structure_after_r2scan": {"lattice_angstrom": [[11.182, 0.056, 0.081], [0.056, 11.199, -0.344], [0.081, -0.344, 11.515]], "sites_fractional": [["O", 0.415, 0.6643, 0.1621], ["O", 0.0925, 0.5841, 0.8323], ["O", 0.5351, 0.2148, 0.7026], ["O", 0.8094, 0.6875, 0.456], ["O", 0.835, 0.9461, 0.3716], ["O", 0.264, 0.6504, 0.6608], ["O", 0.8282, 0.0974, 0.1657], ["Sn", 0.315, 0.7687, 0.0605], ["Sn", 0.5847, 0.7352, 0.1639], ["O", 0.1891, 0.7493, 0.1848], ["Sn", 0.6222, 0.7072, 0.5028], ["O", 0.6878, 0.8608, 0.5751], ["O", 0.1556, 0.3515, 0.9402], ["Sn", 0.869, 0.5719, 0.5666], ["Sn", 0.1535, 0.5156, 0.6484], ["O", 0.4489, 0.1328, 0.1434], ["Hf", 0.9517, 0.6949, 0.8674], ["O", 0.3249, 0.3559, 0.1344], ["O", 0.4353, 0.0087, 0.6346], ["O", 0.0707, 0.2357, 0.4993], ["Hf", 0.9186, 0.2827, 0.6055], ["Hf", 0.4674, 0.1518, 0.5458], ["Sn", 0.4484, 0.4873, 0.1325], ["O", 0.0692, 0.0174, 0.3924], ["O", 0.8183, 0.6856, 0.7288], ["O", 0.219, 0.8818, 0.9808], ["Sn", 0.0416, 0.624, 0.1638], ["O", 0.1937, 0.5465, 0.0768], ["O", 0.8342, 0.8535, 0.8949], ["O", 0.246, 0.9848, 0.2174], ["Hf", 0.7677, 0.0321, 0.5273], ["O", 0.0231, 0.2528, 0.2482], ["O", 0.7212, 0.3525, 0.1324], ["O", 0.2116, 0.4554, 0.4877], ["Sn", 0.6799, 0.1962, 0.801], ["O", 0.2043, 0.8142, 0.4637], ["Hf", 0.7356, 0.8599, 0.7433], ["O", 0.2627, 0.1791, 0.6431], ["O", 0.169, 0.0821, 0.8424], ["Hf", 0.6996, 0.5328, 0.7692], ["O", 0.1165, 0.9739, 0.6351], ["O", 0.5699, 0.2085, 0.9652], ["O", 0.0037, 0.7491, 0.3052], ["Sn", 0.7979, 0.4967, 0.0775], ["Sn", 0.0843, 0.3665, 0.3862], ["Hf", 0.8586, 0.9241, 0.0597], ["Hf", 0.3794, 0.3907, 0.4187], ["O", 0.0621, 0.376, 0.69], ["O", 0.8356, 0.4391, 0.6824], ["O", 0.6276, 0.7429, 0.3325], ["Sn", 0.3278, 0.0352, 0.7656], ["O", 0.466, 0.4807, 0.3034], ["Sn", 0.7207, 0.1887, 0.0624], ["Sn", 0.4193, 0.7132, 0.7416], ["O", 0.9906, 0.0135, 0.9666], ["O", 0.612, 0.0768, 0.482], ["O", 0.773, 0.1865, 0.6501], ["O", 0.8544, 0.6097, 0.2068], ["O", 0.4883, 0.8474, 0.0673], ["O", 0.3235, 0.0639, 0.4355], ["O", 0.2463, 0.2838, 0.3343], ["O", 0.3483, 0.2343, 0.8358], ["Sn", 0.2393, 0.5156, 0.9129], ["Hf", 0.8261, 0.7719, 0.3114], ["O", 0.9744, 0.7395, 0.0372], ["O", 0.8031, 0.5715, 0.9191], ["O", 0.6815, 0.5638, 0.5853], ["O", 0.4663, 0.7172, 0.5733], ["O", 0.0076, 0.9607, 0.1809], ["O", 0.7464, 0.8147, 0.1533], ["Hf", 0.162, 0.2596, 0.7818], ["Sn", 0.1625, 0.7962, 0.6301], ["O", 0.3011, 0.8552, 0.7437], ["O", 0.5667, 0.8024, 0.8224], ["O", 0.0431, 0.8204, 0.7722], ["O", 0.8123, 0.198, 0.9142], ["O", 0.5136, 0.5563, 0.7604], ["O", 0.6899, 0.0038, 0.034], ["Sn", 0.3421, 0.1339, 0.278], ["O", 0.9763, 0.4579, 0.0722], ["O", 0.3405, 0.6679, 0.9091], ["Sn", 0.1405, 0.015, 0.0662], ["O", 0.8584, 0.9704, 0.6808], ["Sn", 0.1684, 0.0902, 0.5203], ["O", 0.4599, 0.2333, 0.3813], ["O", 0.1043, 0.4827, 0.2618], ["O", 0.6189, 0.5672, 0.0982], ["O", 0.2058, 0.178, 0.0792], ["O", 0.9352, 0.4233, 0.4773], ["Sn", 0.9372, 0.1006, 0.3029], ["Hf", 0.0036, 0.0054, 0.7864], ["Sn", 0.1421, 0.8663, 0.3156], ["Hf", 0.3882, 0.225, 0.0088], ["O", 0.8613, 0.1676, 0.4521], ["Hf", 0.1304, 0.3563, 0.119], ["O", 0.0348, 0.6383, 0.5944], ["O", 0.2757, 0.4317, 0.7548], ["O", 0.6474, 0.0151, 0.803], ["O", 0.0044, 0.1734, 0.7227], ["O", 0.4364, 0.3618, 0.5791], ["Hf", 0.4576, 0.3736, 0.7573], ["O", 0.415, 0.4294, 0.9562], ["Sn", 0.552, 0.9523, 0.94], ["O", 0.6395, 0.3783, 0.8155], ["O", 0.4003, 0.036, 0.9252]]}, "run_times": ["r²SCAN and HSE06 on the channel's crystal in our DFT code (8 atoms): 8 s on 16 vCPUs (Intel Xeon).", "melt, quench and vibrations of the glass with PET-MAD, 6 runs (105 atoms): 1,326 to 1,436 s each on 4 vCPUs (Intel Xeon).", "r²SCAN relaxation of the glass in our DFT code, 6 runs (105 atoms): 171 to 917 s each on 16 vCPUs (AMD EPYC, Intel Xeon).", "levels of the glass in our DFT code, once with HSE06 and twice with dielectric-dependent PBE0, 6 runs (105 atoms): 366 to 795 s each on 16 vCPUs (AMD EPYC, Intel Xeon).", "melt and quench of the insulator on the channel with PET-MAD, 10 runs (279 atoms): 666 to 2,263 s each on 16 vCPUs (AMD EPYC, Intel Xeon).", "r²SCAN relaxation of the stack in our DFT code, 10 runs (375 atoms): 201 to 665 s each on 16 vCPUs (AMD EPYC, Intel Xeon)."]}